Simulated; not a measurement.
{"formula": "CaSi3", "space_group": "I4/mmm", "property": "Bader charges", "method": {"name": "r²SCAN, with Bader's analysis of the density", "program": "our DFT code", "known_error": "In our tests on over 100 crystals, our DFT code's and VASP's mean charges of an element differed by 0.01 e in the median, and by about 0.3 e at most, in perchlorates, where our DFT code's match a calculation with all the electrons."}, "notes": ["A Bader charge is not an oxidation state: in a salt it's usually smaller, and in an alloy it also counts how the atoms share the space.", "Our own script averages the atoms' charges, and gives any maximum of the density on a bond between two like atoms of a non-metal or metalloid to those atoms.", "Electrons between the atoms, as in an electride, count as an atom's unless the density has a maximum there."], "structure": {"cell": {"a": 7.215, "c": 11.397}, "sites": [["Ca", "4d", 0, 0.5, 0.25], ["Ca", "4e", 0, 0, 0.177], ["Si", "8i", 0.3353, 0, 0], ["Si", "16m", 0.188, 0.188, 0.3959]], "relaxed_in": "r²SCAN", "starting_structure": "a calculated one from the Materials Project"}, "values": {"mean_charges_e": {"Ca": 1.35, "Si": -0.45}, "mean_basin_volumes_Å3": {"Ca": 13.5, "Si": 20.2}}, "ground_state": {"method": "r²SCAN", "program": "our DFT code", "energy_above_hull_meV_per_atom": 163, "magnetic_order": "none"}, "run_times": {"this_property": ["Our DFT code, r²SCAN single point with Bader charges (16 atoms, 7×7×7 k-mesh): 21 s on 4 vCPUs (AMD EPYC)."]}}